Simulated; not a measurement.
{"title": "Selective deposition: a molecule's loss from a full layer of Si(nBu)(OH)₃ [butyltrihydroxysilane] on amorphous HfO₂ with 6.7 OH per nm², by H₂O [water]", "notation": "A star marks what is bound to the surface. Where an atom or a bond is called the face's, it may be the layer's.", "scope": "Only a few sorts of loss were searched, and “the by-product” is whatever leaves the layer. No other isomer of what leaves was searched.", "series": [{"series": "Selective deposition: a molecule's loss from a layer of Si(nBu)(OH)₃ [butyltrihydroxysilane] on each surface, by H₂O [water]", "what_changes": "the surface"}, {"series": "Selective deposition: a molecule's loss from a layer of each inhibitor on amorphous HfO₂ with 6.7 OH per nm², by H₂O [water]", "what_changes": "the inhibitor"}, {"series": "Selective deposition: a molecule's loss from a layer of Si(nBu)(OH)₃ [butyltrihydroxysilane] on amorphous HfO₂ with 6.7 OH per nm², by each co-reactant", "what_changes": "the co-reactant"}], "method": {"slab": "The slab was cut from a glass that the learned potential PET-MAD-S 1.6 quenched from the melt, and that r²SCAN+rVV10 relaxed to zero stress. Its lower part is held, and carries three split water molecules. That potential placed the water, and annealed the slab, and r²SCAN+rVV10 then chose among several forms. It carries a layer of SiC₄H₁₁O₃ from Si(nBu)(OH)₃, held by O–Hf bonds, in place of some of the face's OH (Si(nBu)(OH)₃ + OH* → SiC₄H₁₁O₃* + H₂O), with 5 in the cell, or 4.2 per nm². Learned potentials proposed that packing, and it's full by our own criterion. For each sort of loss up to three molecules were tried, from the half that the potential finds better held (or the nearest pairs, for a disulfide), and the easiest is given. A weaker one may go sooner, and the last ones later. For this record DFT relaxed all but the 49 held atoms of the slab's 190 (Hf₂₈Si₅C₂₀H₆₄O₇₃), in a periodic cell of 11.05 by 10.82 Å at 92° (1.19 nm²) that is 35 Å high.", "dft": "Plane-wave PAW DFT, with a cutoff of 540 eV (around which the plane waves fade out), the Γ point alone, Gaussian smearing of 0.01 eV and a dipole correction. Each gas is one molecule in a box, at the same cutoff. Structures were converged on r²SCAN+rVV10's own forces, to 0.03 eV/Å unless a doubt says otherwise, by our optimiser, in which a learned potential only chooses the next point. Each energy is then a single point with a search for lower electronic states, magnetic ones included. The values in HSE06-D3(BJ), optB88-vdW, rev-vdW-DF2 and ωB97M-V are such single points on r²SCAN+rVV10's structures, and not those methods' own minima or saddles.", "search_for_poses": "The bound state is the lowest unreacted one that the searches for reactions met, so only places near the reacting sites were tried.", "search_for_reactions": "The sorts of reaction were chosen by rule, from the molecule's groups and the face's sites. Each was searched with the potential PET-MAD (PET-MAD-S 1.6, learned from r²SCAN without spin), with D3(BJ) added, from many docked starts at a few sites of each kind, by climbing from half-made bonds and by driving them. DFT followed the likeliest paths of the likeliest sorts, going by their tops and by how firmly their products are held. A product is its own path's, and a lower one may lie at another site. A saddle has a negative curvature in DFT, and was followed down on both sides. No barrier was searched for between the gas, the bound state and a path's own start. A lower path, or another reaction altogether, may exist.", "warnings": "The optimiser's points go through the program's interface for dynamics, which can warn of a trajectory's energy whenever the search jumps to an unrelated structure. A real change of electronic state at a given structure shows against its single point, and is then listed as a doubt.", "states": "All of these are r²SCAN+rVV10's, unless a key names another method. An atom's number is its place in the cell, and a bonded neighbour is any atom within about 1.3 times the sum of the covalent radii, which at a saddle can be a mere contact. Energies count from the surface before the step, with any arriving gas far away. An imaginary wavenumber is from DFT's curvature along a direction that the optimiser's model gave, so its size is a lower limit. A slab's gap and edges are those of the whole thin slab at its k-points, surface states and underside included, so they aren't the material's own. Where a molecule has no bound empty level, its LUMO is a state of its box. The dipole is the whole cell's, and is positive where its positive end is on top. Lists of vibrations hold the other atoms still, and so can give a smaller imaginary one. Positions are those of the molecule and the atoms that hold it, with the vacuum along +z."}, "known_errors": ["This method's transition states missed our check against measurements: r²SCAN+rVV10 put 18 of 19, mostly of small molecules on silicon and metals, lower against the gas than experiments do, and was off by 0.38 eV on average (76% of their mean size, or 3.7 decades in a rate at 250 °C), and rev-vdW-DF2 by 0.30 eV (59%). A second check judged r²SCAN+rVV10's mean errors by pass marks that we fixed beforehand. Its measurements are mostly of small molecules, and its desorptions mostly of weakly bound ones, near 200 K. The 55 free-energy barriers to desorption from metals were 22% off, mostly too high, which passes, but is no better than guessing one value for all (rev-vdW-DF2 was 30% off, mostly too low, and misses). Without Au and Ag r²SCAN+rVV10's error is 32%, which would miss. The 31 on bare oxides and graphite were 18% off, which passes (rev-vdW-DF2 was 29% off, and misses). The 20 prefactors of desorption were 1.5 decades off, mostly too high, which only just passes, but is no better than guessing one value for all. The 16 free-energy barriers to a first reaction on metals were 26% off, mostly too low, which misses (rev-vdW-DF2 was 26% off, mostly too low, and misses). The 14 free-energy barriers to a layer's decomposition on metals were 51% off, mostly too high, which misses, and is no better than guessing one value for all (rev-vdW-DF2 was 50% off, and misses). The worst was four times too high, in a perfect layer that left its fragments no free site, and 3 more layers gave no value. The 10 chances that a precursor reacts at a collision were 4.2 decades off, too high in 8, which misses, and is no better than guessing one value for all (rev-vdW-DF2 was 4.0 decades off, too high in 8, and misses). About half of those references are our estimates from the dose that saturates a face, whereas the calculation is for its best site. The 12 chances that H₂ or CH₄ reacts at a collision with a metal were 1.6 decades off, too high in 12, which passes (rev-vdW-DF2 was 1.0 decades off, too high in 10, and passes). The 43 full layers' densities were 27% off, which misses. On metals the outcome was right for 42 of 43 molecules that react on heating, and 18 of 27 that leave whole, which misses. Another 5 of its slowest cases hadn't ended. No rate was checked for a precursor of Mo, Ru or Hf, on a native oxide, or for any precursor on a layer.", "Outside the rates, energies are electronic ones, extrapolated to no smearing, with no zero-point, thermal or entropy terms and no spin–orbit coupling. They hold for this slab and coverage, and the slab's size wasn't varied for this case.", "The layer is one small, perfect patch, and its neighbours' rearranging adds noise to every energy. A molecule beside a gap, a step or an earlier loss may go much sooner. One that has made further bonds to the face or to its neighbours, which this layer leaves out, may go much later.", "These are calculated steps on ideal slabs, and no forecast of whether or where a film grows, even where the methods agree. A rule that we built on such steps called 22 of 50 published cases of selective deposition rightly (44%), where always saying “no selectivity” gets 25."], "doubts": ["This is one patch of 1.2 nm² of one glass, whose sites differ from each other and from other patches'.", "Some of these results are doubtful; see the notes after them."], "binding": {"reference": "The binding counts from another form of the surface, 0.24 eV below the prepared one in r²SCAN+rVV10, which was met in this search, so that the surface's own rearrangement isn't taken for binding. “The surface alone” below is that form, whose levels and dipole can differ from the prepared one's.", "value": {"quantity": "adsorption energy, which is negative where it binds. With its sign turned it's the barrier to desorption, if none lies in the way of adsorption", "eV": {"r²SCAN+rVV10": -0.88, "HSE06-D3(BJ)": -0.75, "optB88-vdW": -0.89, "rev-vdW-DF2": -0.8, "ωB97M-V": -0.85}, "agreement": "The slab's 5 methods with dispersion agree on the sign, and span 0.14 eV, or 16% of r²SCAN+rVV10's value."}, "held_by": "2 hydrogen bonds between its O and the face's H and 2 hydrogen bonds between its H and the face's O", "shortest_distances_Å": {"its O to the face's H": 1.87, "its H to the face's O": 1.96}, "states": {"the surface alone": {"bonded_neighbours_Å": {"O79": "H114 0.98, Hf80 2.14, Hf69 2.15", "H149": "O148 0.97"}, "bader_charges_e": {"O79": -1.34, "H149": 0.6}, "gap_eV": {"r²SCAN+rVV10": 4.5, "HSE06-D3(BJ)": 5.64}, "band_edges_from_the_vacuum_eV": {"r²SCAN+rVV10": {"highest_filled": -6.11, "lowest_empty": -1.6}, "HSE06-D3(BJ)": {"highest_filled": -6.82, "lowest_empty": -1.18}}, "dipole_e_Å": 0.33}, "the free molecule": {"bonded_neighbours_Å": {"O191": "H192 0.96, H193 0.96", "H193": "O191 0.96"}, "bader_charges_e": {"O191": -1.13, "H193": 0.57}, "homo_lumo_gap_eV": {"r²SCAN+rVV10": 7.22, "HSE06-D3(BJ)": 7.97}}, "the bound molecule": {"bonded_neighbours_Å": {"O79": "H114 0.99, Hf80 2.17, Hf69 2.19", "H149": "O148 0.98", "O191": "H192 0.97, H193 0.98", "H193": "O191 0.98"}, "bader_charges_e": {"O79": -1.35, "H149": 0.63, "O191": -1.21, "H193": 0.61, "sum over the atoms from the gas": 0.0}, "gap_eV": {"r²SCAN+rVV10": 4.43, "HSE06-D3(BJ)": 5.58}, "dipole_e_Å": 0.32}}, "vibrations": {"method": "r²SCAN+rVV10, harmonic, with imaginary wavenumbers written as negative", "moving_atoms": "H5O2", "zero_point_energy_less_the_reactants_eV": 0.12, "wavenumbers_per_cm": [3694, 3532, 3489, 3305, 3170, 1637, 1111, 1057, 975, 934, 792, 656, 642, 517, 464, 459, 388, 294, 208, 142, 122]}, "positions_Å": "Hf69 -0.99 8.54 14.68; O79 0.50 8.09 16.23; Hf80 1.93 6.76 15.29; H114 1.05 8.83 16.58; O148 2.64 7.16 20.10; H149 1.79 6.97 19.64; O191 0.44 6.30 18.54; H192 1.13 5.67 18.29; H193 0.35 6.90 17.78"}, "reactions": [{"sort": "the group's replacement by the co-reactant", "equation": "C₄H₁₁O₃Si* + H₂O → Si(nBu)(OH)₃ + OH*", "reacting_bonds": {"where_the_path's_search_began": "at a Hf atom bonded to seven O, for the first molecule that was tried", "bonds_to_form": ["H192–O150", "O191–Hf55"], "bonds_to_break": ["O191–H192"], "bonds_free_to_break_or_stay": ["O150–Hf55", "O151–Hf55"]}, "outcome": "One saddle was found on the path.", "doubts": ["Some of these results are doubtful; see the notes after them."], "reference": "Its energies count from another form of the surface, 0.24 eV below the prepared one in r²SCAN+rVV10.", "values": [{"quantity": "barrier, from the bound molecule to the highest saddle", "eV": {"HSE06-D3(BJ)": 1.12, "optB88-vdW": 1.04, "rev-vdW-DF2": 1.03, "ωB97M-V": 1.16}}, {"quantity": "energy of the highest saddle, from the reactants apart", "eV": {"HSE06-D3(BJ)": 0.37, "optB88-vdW": 0.15, "rev-vdW-DF2": 0.23, "ωB97M-V": 0.31}}, {"quantity": "reaction energy with all the products on the surface, from the reactants apart", "eV": {"HSE06-D3(BJ)": -0.02, "optB88-vdW": -0.19, "rev-vdW-DF2": -0.09, "ωB97M-V": -0.07}}, {"quantity": "reaction energy with the by-product in the gas, from the reactants apart", "eV": {"HSE06-D3(BJ)": 1.28, "optB88-vdW": 1.34, "ωB97M-V": 1.43}}, {"quantity": "desorption energy of the by-product, which includes the surface's relaxation afterwards, with no barrier searched for", "eV": {"r²SCAN+rVV10": 1.42, "optB88-vdW": 1.54, "rev-vdW-DF2": 1.2, "ωB97M-V": 1.51}}], "states": [{"state": "the path's start", "is": "a minimum", "energy_eV": -0.47, "lengths_Å": {"H192–O150": 1.76, "O191–Hf55": 3.67, "O191–H192": 0.98, "O150–Hf55": 2.14, "O151–Hf55": 2.2}}, {"state": "the saddle", "is": "a saddle", "lengths_Å": {"H192–O150": 1.09, "O191–Hf55": 2.28, "O191–H192": 1.36, "O150–Hf55": 2.52, "O151–Hf55": 2.21}, "angles_deg": {"O191–H192–O150": 150, "Hf55–O150–H192": 72, "H192–O191–Hf55": 79, "O150–Hf55–O191": 59, "O151–Hf55–O191": 106}, "imaginary_wavenumber_per_cm": 164, "bonded_neighbours_Å": {"Hf55": "8 O at 2.00 to 2.52", "O150": "H192 1.09, Si134 1.63, Hf55 2.52", "O151": "H152 1.03, Si134 1.65, Hf55 2.21", "O191": "H193 0.96, Hf55 2.28", "H192": "O150 1.09"}, "bader_charges_e": {"Hf55": 2.76, "O150": -1.52, "O151": -1.51, "O191": -1.26, "H192": 0.65}, "gap_eV": {"r²SCAN+rVV10": 4.29, "HSE06-D3(BJ)": 5.44}, "dipole_e_Å": 0.57}, {"state": "the path's end", "is": "a minimum", "lengths_Å": {"H192–O150": 0.99, "O191–Hf55": 2.06, "O191–H192": 1.67, "O150–Hf55": 3.7, "O151–Hf55": 2.26}, "bonded_neighbours_Å": {"Hf55": "O78 2.01, O191 2.06, O169 2.14, O90 2.16, O94 2.17, O92 2.26, O151 2.26", "O150": "H192 0.99, Si134 1.61", "O151": "H152 1.00, Si134 1.68, Hf55 2.26", "O191": "H193 0.96, Hf55 2.06", "H192": "O150 0.99"}, "bader_charges_e": {"Hf55": 2.76, "O150": -1.5, "O151": -1.49, "O191": -1.27, "H192": 0.64}, "gap_eV": {"r²SCAN+rVV10": 4.4, "HSE06-D3(BJ)": 5.55}, "dipole_e_Å": 0.37, "other_bonds_since_the_reactants": "Hf55–Si134 parted"}, {"state": "the surface after the step", "is": "a minimum", "lengths_Å": {"O191–Hf55": 1.94}, "bonded_neighbours_Å": {"Hf55": "O191 1.94, O94 2.04, O78 2.09, O169 2.12, O90 2.14, O92 2.18", "O191": "H193 0.96, Hf55 1.94"}, "bader_charges_e": {"Hf55": 2.74, "O191": -1.26}, "gap_eV": {"r²SCAN+rVV10": 4.42, "HSE06-D3(BJ)": 5.55}, "band_edges_from_the_vacuum_eV": {"r²SCAN+rVV10": {"highest_filled": -6.06, "lowest_empty": -1.65}, "HSE06-D3(BJ)": {"highest_filled": -6.79, "lowest_empty": -1.24}}, "dipole_e_Å": 0.27, "other_bonds_since_the_reactants": "Hf72–O92 parted"}, {"state": "the leaving gas", "is": "a molecule of SiC₄H₁₂O₃", "lengths_Å": {"H192–O150": 0.96}, "bonded_neighbours_Å": {"O150": "H192 0.96, Si134 1.64", "O151": "H152 0.96, Si134 1.64", "H192": "O150 0.96"}, "bader_charges_e": {"O150": -1.43, "O151": -1.43, "H192": 0.59}, "homo_lumo_gap_eV": {"r²SCAN+rVV10": 6.66, "HSE06-D3(BJ)": 7.11}}], "vibrations_at_its_top": {"method": "r²SCAN+rVV10, harmonic, with imaginary wavenumbers written as negative", "moving_atoms": "C4H15O5Si", "zero_point_energy_less_the_reactants_eV": 0.03, "wavenumbers_per_cm": [3822, 3809, 3327, 3101, 3094, 3086, 3083, 3042, 3041, 3015, 3003, 2996, 2959, 2570, 1838, 1500, 1493, 1488, 1476, 1414, 1399, 1374, 1343, 1328, 1321, 1300, 1250, 1227, 1220, 1202, 1100, 1066, 1046, 1018, 1012, 979, 937, 934, 921, 898, 891, 871, 820, 814, 801, 784, 756, 713, 705, 663, 579, 520, 468, 439, 418, 397, 367, 333, 285, 270, 265, 255, 247, 238, 203, 193, 164, 146, 134, 115, 101, 77, 40, 37, -140]}, "positions_Å": {"the saddle": "Hf55 3.99 5.05 17.24; Si134 4.69 6.09 20.09; C135 6.40 7.62 24.96; C136 6.76 6.85 23.69; C137 5.66 6.89 22.64; C138 5.96 6.01 21.43; H139 7.22 7.61 25.68; H140 6.18 8.66 24.73; H141 5.53 7.18 25.44; H142 6.99 5.81 23.93; H143 7.67 7.27 23.25; H144 4.71 6.58 23.12; H145 5.52 7.94 22.33; H146 6.91 6.31 20.98; H147 6.10 4.97 21.73; O148 3.61 7.30 20.45; H149 3.63 7.62 21.36; O150 3.82 4.76 19.74; O151 5.23 6.33 18.54; H152 5.98 6.85 18.09; O191 1.97 4.87 18.27; H192 2.81 4.83 19.34; H193 1.47 5.69 18.29", "the surface after the step": "Hf55 4.14 5.17 17.05; O78 3.14 5.30 15.23; O90 2.88 6.90 17.17; O92 2.60 3.65 17.25; O94 5.74 5.46 15.82; O169 5.19 3.37 17.45; O191 4.75 5.79 18.79; H193 5.18 6.52 19.24"}, "notes_on_the_results": {"doubts": ["The search met a form of the surface 0.24 eV below the one that it began from, and energies count from the lower. A state that doesn't share that form may be too high by about as much.", "The path's start lies 0.40 eV above the adsorbed complex. No path up to it was converged, so a higher saddle may lie there.", "Another proposed path, which might be lower, came to nothing in DFT. The path has a hump, at which no saddle was found."]}}], "rates": {"about": "Rates are by transition-state theory, from each named method's energies on r²SCAN+rVV10's structures, with a value for each temperature. The spread is the range of the methods' logarithms. rev-vdW-DF2 and optB88-vdW are close kin, so their agreement shows little. Gases are ideal, with their translation, rigid rotation, symmetry number and spin. Calculated vibrations are r²SCAN+rVV10's harmonic ones, of the whole molecule and of the surface's light atoms that it engages. A small imaginary one counts as real, and any under 50 cm⁻¹ is raised to that. Every site is taken to cover 0.2 nm², to match the calculated one, to ignore its neighbours and to trap each molecule that strikes it while it's empty. Desorption follows from that by detailed balance. “At once” marks a constant over kT/h, about 10¹³ s⁻¹, where this theory fails and no spread is given. A reaction's rate is how fast an unreacted site is converted for good, if that were its only reaction. A layer's group that leaves as a molecule counts as lost only once it's in the gas. The rate includes the wait for a molecule, so it can't exceed the collisions, and methods that all reach that limit may still differ on the barrier. Tunnelling, other conformers and a weakly bound molecule's free gliding are left out, so the spread isn't the whole error. These are single steps on an ideal face, and not rates of growth.", "celsius": [150, 250, 350, 450], "gas_pressure_Pa": 10, "log10_collisions_with_a_site_per_second": [4.8, 4.7, 4.7, 4.7], "the_whole_molecule": {"vibrations": "calculated", "entropy_of_adsorption_J_per_mol_K_at_250_C_and_1_bar": -151, "desorption": {"log10_prefactor_per_second_at_250_C": 16.4, "arrhenius_activation_energy_eV_at_250_C": {"r²SCAN+rVV10": 0.77, "rev-vdW-DF2": 0.69, "optB88-vdW": 0.79, "HSE06-D3(BJ)": 0.64, "ωB97M-V": 0.74}, "log10_rate_constant_per_second": {"r²SCAN+rVV10": [7.2, 9.0, 10.1, 11.0], "rev-vdW-DF2": [8.1, 9.7, 10.8, 11.5], "optB88-vdW": [7.0, 8.8, 10.0, 10.9], "HSE06-D3(BJ)": [8.7, 10.2, 11.2, 11.9], "ωB97M-V": [7.5, 9.2, 10.4, 11.2], "spread": [1.7, 1.4, 1.2, 1.0]}}, "log10_share_of_sites_taken_if_it_did_not_react": {"r²SCAN+rVV10": [-2.4, -4.2, -5.4, -6.3], "rev-vdW-DF2": [-3.3, -5.0, -6.1, -6.8], "optB88-vdW": [-2.2, -4.1, -5.3, -6.2], "HSE06-D3(BJ)": [-3.9, -5.4, -6.5, -7.2], "ωB97M-V": [-2.8, -4.5, -5.7, -6.5], "spread": [1.7, 1.3, 1.2, 1.0]}}, "reactions": [{"equation": "C₄H₁₁O₃Si* + H₂O → Si(nBu)(OH)₃ + OH*", "vibrations": "calculated", "over_its_transition_state_from_the_bound_molecule": {"log10_prefactor_per_second_at_250_C": 12.3, "arrhenius_activation_energy_eV_at_250_C": {"rev-vdW-DF2": 0.93, "optB88-vdW": 0.95, "HSE06-D3(BJ)": 1.03, "ωB97M-V": 1.06}, "log10_rate_constant_per_second": {"rev-vdW-DF2": [1.2, 3.3, 4.8, 5.8], "optB88-vdW": [3.2, 4.7], "HSE06-D3(BJ)": [2.4, 4.0, 5.2], "ωB97M-V": [-0.3, 2.1, 3.8, 4.9]}}, "log10_reverse_rate_constant_per_second": {"rev-vdW-DF2": [10.2], "optB88-vdW": [8.7, 9.3, 9.7, 10.0], "HSE06-D3(BJ)": [8.2, 8.9, 9.3, 9.7], "ωB97M-V": [8.2, 8.9, 9.4, 9.7]}, "desorption_of_its_by_product": {"log10_prefactor_per_second_at_250_C": 21.1, "arrhenius_activation_energy_eV_at_250_C": {"r²SCAN+rVV10": 1.33, "optB88-vdW": 1.44, "HSE06-D3(BJ)": 1.21, "ωB97M-V": 1.41}, "log10_rate_constant_per_second": {"r²SCAN+rVV10": [8.4, 11.9], "rev-vdW-DF2": [8.0, 10.5, 12.2, "at once"], "optB88-vdW": [4.0, 7.2, 11.1], "HSE06-D3(BJ)": [6.7, 11.4, 12.7], "ωB97M-V": [4.3, 9.7, 11.3]}}, "log10_chance_that_a_colliding_molecule_reacts_before_it_leaves": {"rev-vdW-DF2": [-7.9, -6.4], "optB88-vdW": [-10.7, -7.7, -5.8, -5.2], "HSE06-D3(BJ)": [-10.0, -7.8, -7.1, -6.7], "ωB97M-V": [-11.8, -8.6, -6.8, -6.3]}, "log10_rate_per_site_per_second": {"rev-vdW-DF2": [-3.1, -1.7], "optB88-vdW": [-3.0, -0.5], "HSE06-D3(BJ)": [-3.1, -2.4, -2.0], "ωB97M-V": [-7.0, -3.8, -2.1, -1.6]}}]}, "notes_on_the_results": {"doubts": ["The layer is crowded, in that its weakest molecule gains 1.0 eV less than a lone one in r²SCAN+rVV10. Any one molecule's loss can relieve that, so a fast loss may only thin the layer."]}, "run_times": ["r²SCAN+rVV10 relaxation, with the learned potential PET-MAD choosing the steps, 7 runs (173 to 193 atoms): 57 to 376 s each on 16 vCPUs (AMD EPYC, Intel Xeon).", "r²SCAN+rVV10 single point, with a search for lower electronic states, 10 runs (173 to 193 atoms): 125 to 1,054 s each on 16 vCPUs (AMD EPYC, Intel Xeon).", "r²SCAN+rVV10 relaxation of a molecule in the DFT code, with the learned potential PET-MAD choosing the steps, 2 runs (3 to 20 atoms): 14 to 111 s each on 8 vCPUs (AMD EPYC, Intel Xeon).", "r²SCAN+rVV10 single point of a molecule in the DFT code, with a search for lower electronic states, 2 runs (3 to 20 atoms): 15 to 123 s each on 8 vCPUs (AMD EPYC, Intel Xeon).", "search for the step's paths with the learned potential PET-MAD and D3(BJ) (193 atoms): 7,462 s on 32 vCPUs (AMD EPYC).", "r²SCAN+rVV10 search for saddles and their ends in the DFT code, with the learned potential PET-MAD choosing the steps (193 atoms): 9,280 s on 16 vCPUs (Intel Xeon).", "anneals by molecular dynamics, and relaxations with a learned potential, and not DFT (173 atoms): 63 s on one shared H100.", "rev-vdW-DF2 single point of a molecule in the DFT code, with a search for lower electronic states, 2 runs (3 to 20 atoms): 9 to 76 s each on 8 vCPUs (AMD EPYC, Intel Xeon).", "optB88-vdW single point of a molecule in the DFT code, with a search for lower electronic states, 2 runs (3 to 20 atoms): 16 to 71 s each on 8 vCPUs (AMD EPYC, Intel Xeon).", "HSE06-D3(BJ) single point of a molecule in the DFT code, with a search for lower electronic states (3 atoms): 10 s on 8 vCPUs (AMD EPYC).", "ωB97M-V single point of a molecule in the DFT code, with a search for lower electronic states (3 atoms): 44 s on 8 vCPUs (AMD EPYC).", "HSE06-D3(BJ) single point of a molecule in the DFT code, with a search for lower electronic states (20 atoms): 82 s on 16 vCPUs (Intel Xeon).", "ωB97M-V single point of a molecule in the DFT code, with a search for lower electronic states (20 atoms): 208 s on 16 vCPUs (Intel Xeon).", "rev-vdW-DF2 single point, with a search for lower electronic states (190 atoms): 293 s on 16 vCPUs (Intel Xeon).", "optB88-vdW single point, with a search for lower electronic states (190 atoms): 264 s on 16 vCPUs (Intel Xeon).", "HSE06-D3(BJ) single point, with a search for lower electronic states (190 atoms): 1,714 s on 16 vCPUs (Intel Xeon).", "ωB97M-V single point, with a search for lower electronic states (190 atoms): 7,073 s on 16 vCPUs (Intel Xeon).", "rev-vdW-DF2 single points on 4 structures in the DFT code, with a search for lower electronic states (193 atoms): 865 s on 16 vCPUs (Intel Xeon).", "optB88-vdW single points on 4 structures in the DFT code, with a search for lower electronic states (193 atoms): 1,638 s on 16 vCPUs (Intel Xeon).", "HSE06-D3(BJ) single points on 4 structures in the DFT code, with a search for lower electronic states (193 atoms): 5,198 s on 16 vCPUs (Intel Xeon).", "a run of the DFT code that needed more memory (193 atoms): 11,695 s on 16 vCPUs (Intel Xeon).", "ωB97M-V single points on 4 structures in the DFT code, with a search for lower electronic states (193 atoms): 10,925 s on 32 vCPUs (Intel Xeon).", "r²SCAN+rVV10 force constants by finite differences in the DFT code, 13 runs (173 to 193 atoms): 666 to 5,425 s each on 16 vCPUs (Intel Xeon).", "r²SCAN+rVV10 force constants by finite differences in the DFT code, 2 runs (3 to 20 atoms): 57 to 1,509 s each on 8 vCPUs (AMD EPYC, Intel Xeon)."]}